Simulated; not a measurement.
{"series": "A molecule breaks one of a surface atom's bonds (the etchant: Br₂; the proton's relay: none; the atom's end groups: F₃; the atom's bonds to the solid: 1; the earlier steps: 2 × F₂; the kind of bond: one to the solid)", "what_changes": "the surface and its site", "about": "These values are gathered from the members' own records, and the series may have further members that aren't given here. A pair of members is compared in the methods that have both. The methods disagree on it if two put it in opposite orders, each by more than any stated margin, and it's otherwise too close to tell if one is within that margin. Signs are counted likewise. A percentage is null where the mean size is within the margin. Agreement between methods doesn't show that they're right.", "quantities": [{"quantity": "the adsorption energy, in eV", "methods_and_checks": ["Plane-wave PAW DFT on slabs in VASP 6.6.1, with no zero-point terms. A learned potential proposed the structures, r²SCAN+rVV10 converged them, and any other method is a single point on those. Where 17 saddles from the same search were set against experiments, mostly for small molecules on silicon and metals, r²SCAN+rVV10's energy from the gas was off by 0.38 eV on average (70% of their mean size), and too low in 16. Against seven measured activation energies of eliminations from silanes, halodisilanes and germanes in the gas, r²SCAN+rVV10 with zero-point terms was off by 0.18 eV on average (8%), and missed our mark on the changes between like reactions (0.28 eV off, or about 100% of their mean size). On those molecules ωB97M-V (7%) and CCSD(T) (5%) met our marks. The highest step of one atom's removal didn't predict the measured activation energies of eight whole etches of Si and SiO₂, and missed our mark. Three of those, all by halogens or their atoms, had a stage for which no path to a stable product was found, and the other five were off by 0.8 eV on average (about 80%). These checks, and any counts of repeated searches, are from calculations in our DFT code, another code. The quickest 26 of 28 steps that were searched afresh in both codes had the same sort of outcome, though in one a search found only a part of the path. Their r²SCAN+rVV10 barriers and other energies differed by a mean 0.018 eV (under 2%), and by at most 0.05 eV but for two reaction energies (0.13 and 0.28 eV), whose searches probably found different products. The other 2 weren't compared. RPBE has no dispersion term, so can put a state that dispersion binds, as it does a large adsorbed molecule, far too high. The methods' agreement is therefore also counted without it."], "members": [{"member": "Ge(100)-(2×1), with one F on each dimer atom; site 1; (*Ge)GeF₃; bond to *Ge (a back bond)", "note": "Its own record lists a doubt. A search for the etchant's first reaction there has a record of its own. Earlier steps left its group in a pit, and the value includes the relief of any strain there.", "r²SCAN+rVV10": -0.3, "HSE06-D3(BJ)": -0.3, "rev-vdW-DF2": -0.25, "RPBE": 0.16}, {"member": "Si(100)-(2×1), with one F on each dimer atom; site 1; (*Si)SiF₃; bond to *Si (a back bond)", "note": "Its own record lists a doubt. A search for the etchant's first reaction there has a record of its own. Earlier steps left its group in a pit, and the value includes the relief of any strain there.", "r²SCAN+rVV10": -0.26, "HSE06-D3(BJ)": -0.27, "rev-vdW-DF2": -0.24, "RPBE": 0.19}, {"member": "Si(111), with one F on each top Si atom; site 1; (*Si)SiF₃; bond to *Si (a back bond)", "note": "Its own record lists a doubt. A search for the etchant's first reaction there has a record of its own. In the surface before the step F74 lies 2.4 Å under Si46, where it may not get directly from the gas. Earlier steps left its group in a pit, and the value includes the relief of any strain there.", "r²SCAN+rVV10": -0.24, "HSE06-D3(BJ)": -0.26, "rev-vdW-DF2": -0.22, "RPBE": 0.17}], "agreement": {"margin": 0.03, "all methods but RPBE": {"on_each_member's_sign": {"agree": 3, "disagree": 0}, "on_each_pair's_order": {"agree": 0, "disagree": 0, "too_close_to_tell": 3}}, "all methods": {"on_each_member's_sign": {"agree": 0, "disagree": 3}, "on_each_pair's_order": {"agree": 0, "disagree": 0, "too_close_to_tell": 3}}, "HSE06-D3(BJ) against r²SCAN+rVV10": {"on_each_member's_sign": {"agree": 3, "disagree": 0}, "on_each_pair's_order": {"agree": 1, "disagree": 0, "too_close_to_tell": 2}, "mean_difference": -0.01, "mean_absolute_difference_as_percent_of_the_mean_size": 3.8, "mean_absolute_difference_in_changes_between_members_as_percent_of_their_mean_size": 33.3}, "rev-vdW-DF2 against r²SCAN+rVV10": {"on_each_member's_sign": {"agree": 3, "disagree": 0}, "on_each_pair's_order": {"agree": 0, "disagree": 0, "too_close_to_tell": 3}, "mean_difference": 0.03, "mean_absolute_difference_as_percent_of_the_mean_size": 11.2, "mean_absolute_difference_in_changes_between_members_as_percent_of_their_mean_size": 50.0}, "RPBE against r²SCAN+rVV10": {"on_each_member's_sign": {"agree": 0, "disagree": 3}, "on_each_pair's_order": {"agree": 0, "disagree": 0, "too_close_to_tell": 3}, "mean_difference": 0.44, "mean_absolute_difference_as_percent_of_the_mean_size": 165.0, "mean_absolute_difference_in_changes_between_members_as_percent_of_their_mean_size": 83.3}}}, {"quantity": "the reaction energy, in eV", "methods_and_checks": ["Plane-wave PAW DFT on slabs in VASP 6.6.1, with no zero-point terms. A learned potential proposed the structures, r²SCAN+rVV10 converged them, and any other method is a single point on those. Where 17 saddles from the same search were set against experiments, mostly for small molecules on silicon and metals, r²SCAN+rVV10's energy from the gas was off by 0.38 eV on average (70% of their mean size), and too low in 16. Against seven measured activation energies of eliminations from silanes, halodisilanes and germanes in the gas, r²SCAN+rVV10 with zero-point terms was off by 0.18 eV on average (8%), and missed our mark on the changes between like reactions (0.28 eV off, or about 100% of their mean size). On those molecules ωB97M-V (7%) and CCSD(T) (5%) met our marks. The highest step of one atom's removal didn't predict the measured activation energies of eight whole etches of Si and SiO₂, and missed our mark. Three of those, all by halogens or their atoms, had a stage for which no path to a stable product was found, and the other five were off by 0.8 eV on average (about 80%). These checks, and any counts of repeated searches, are from calculations in our DFT code, another code. The quickest 26 of 28 steps that were searched afresh in both codes had the same sort of outcome, though in one a search found only a part of the path. Their r²SCAN+rVV10 barriers and other energies differed by a mean 0.018 eV (under 2%), and by at most 0.05 eV but for two reaction energies (0.13 and 0.28 eV), whose searches probably found different products. The other 2 weren't compared. RPBE has no dispersion term, so can put a state that dispersion binds, as it does a large adsorbed molecule, far too high. The methods' agreement is therefore also counted without it."], "members": [{"member": "Ge(100)-(2×1), with one F on each dimer atom; site 1; (*Ge)GeF₃; bond to *Ge (a back bond)", "note": "Its own record lists a doubt. A search for the etchant's first reaction there has a record of its own. Earlier steps left its group in a pit, and the value includes the relief of any strain there.", "r²SCAN+rVV10": -1.38, "HSE06-D3(BJ)": -1.49, "rev-vdW-DF2": -1.39, "RPBE": -1.88}, {"member": "Si(100)-(2×1), with one F on each dimer atom; site 1; (*Si)SiF₃; bond to *Si (a back bond)", "note": "Its own record lists a doubt. A search for the etchant's first reaction there has a record of its own. Earlier steps left its group in a pit, and the value includes the relief of any strain there.", "r²SCAN+rVV10": -2.28, "HSE06-D3(BJ)": -2.28, "rev-vdW-DF2": -2.14, "RPBE": -2.46}, {"member": "Si(111), with one F on each top Si atom; site 1; (*Si)SiF₃; bond to *Si (a back bond)", "note": "Its own record lists a doubt. A search for the etchant's first reaction there has a record of its own. In the surface before the step F74 lies 2.4 Å under Si46, where it may not get directly from the gas. Earlier steps left its group in a pit, and the value includes the relief of any strain there.", "r²SCAN+rVV10": -2.5, "HSE06-D3(BJ)": -2.52, "rev-vdW-DF2": -2.35, "RPBE": -2.54}], "agreement": {"margin": 0.03, "all methods but RPBE": {"on_each_member's_sign": {"agree": 3, "disagree": 0}, "on_each_pair's_order": {"agree": 3, "disagree": 0}}, "all methods": {"on_each_member's_sign": {"agree": 3, "disagree": 0}, "on_each_pair's_order": {"agree": 3, "disagree": 0}}, "HSE06-D3(BJ) against r²SCAN+rVV10": {"on_each_member's_sign": {"agree": 3, "disagree": 0}, "on_each_pair's_order": {"agree": 3, "disagree": 0}, "mean_difference": -0.0433, "mean_absolute_difference_as_percent_of_the_mean_size": 2.1, "mean_absolute_difference_in_changes_between_members_as_percent_of_their_mean_size": 9.8}, "rev-vdW-DF2 against r²SCAN+rVV10": {"on_each_member's_sign": {"agree": 3, "disagree": 0}, "on_each_pair's_order": {"agree": 3, "disagree": 0}, "mean_difference": 0.0933, "mean_absolute_difference_as_percent_of_the_mean_size": 4.9, "mean_absolute_difference_in_changes_between_members_as_percent_of_their_mean_size": 14.3}, "RPBE against r²SCAN+rVV10": {"on_each_member's_sign": {"agree": 3, "disagree": 0}, "on_each_pair's_order": {"agree": 3, "disagree": 0}, "mean_difference": -0.24, "mean_absolute_difference_as_percent_of_the_mean_size": 11.7, "mean_absolute_difference_in_changes_between_members_as_percent_of_their_mean_size": 41.1}}}]}